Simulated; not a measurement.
{"formula": "FeCo3Ge", "space_group": "Cmcm", "property": "magnetic moments under pressure", "method": {"name": "r²SCAN, from cells of slightly less and more volume with the shape and atoms relaxed, at 0 K", "program": "dft", "known_error": "In our tests of r²SCAN on three strongly magnetic metals, the net moment's fall with pressure was within 12% of the measured one in two of them, but three times too small in YFe₂, and in 29 crystals whose d ln m/d ln V was 1 or more, another meta-GGA found no magnetic order in half, and typically differed by a factor of two in the rest."}, "notes": ["The remaining notes are on the crystal's structure and ground state.", "r²SCAN puts the magnetic metals Cr, Fe and Co too low in energy beside many of their compounds, so one that has been made can seem unstable, most of all where that element is among its competing phases.", "r²SCAN can give a metal moments that are too large, or that the real one lacks, and can choose the wrong order."], "values": {"log_moment_slope_with_log_volume": 0.7, "hydrostatic_bulk_modulus_GPa": 189}, "structure": {"cell": {"a": 4.002, "b": 14.262, "c": 4.012}, "sites": [["Fe", "4c", 0, 0.1481, 0.25], ["Co", "4c", 0, 0.55, 0.25], ["Co", "4c", 0, 0.7499, 0.25], ["Co", "4c", 0, 0.9496, 0.25], ["Ge", "4c", 0, 0.3491, 0.25]], "relaxed_in": "r²SCAN", "starting_structure": "a calculated one from the Alexandria database"}, "ground_state": {"method": "r²SCAN", "program": "dft", "energy_above_hull_meV_per_atom": 37, "magnetic_order": "ferromagnetic"}, "notes_on_the_results": {"notes": ["With 2% less and more volume (steps of 0.02 in ln V), and the shape and atoms relaxed, in the same magnetic order, the pressure changes by +3.98 and −3.59 GPa, which is a bulk modulus of 189 GPa. Each 1% of volume changes a by 0.34%, b by 0.33% and c by 0.34%.", "The integral of the spin density's size, which is 1.69 μB per atom, changes by −1.40% when squeezed and by +1.41% when stretched, so d ln m/d ln V is 0.70. The net moment changes by −0.101 and +0.104 μB per formula unit."]}, "run_times": {"this_property": ["r²SCAN relaxation in a fixed cell, 6 runs (10 atoms, 768 k-points, spin-polarised): from 29 s (2 steps) to 49 s (4 steps) on 16 vCPUs (AMD EPYC), summing to 4.0 min."]}}